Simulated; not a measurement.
{"series": "Ta in place of Ti at the grain boundaries of TiSi2 (C54)", "what_changes": "the boundary", "about": "These values are gathered from the members' own records, and the series may have further members that aren't given here. A pair of members is compared in the methods that have both. The methods disagree on it if two put it in opposite orders, each by more than any stated margin, and it's otherwise too close to tell if one is within that margin. Signs are counted likewise. A percentage is null where the mean size is within the margin. Agreement between methods doesn't show that they're right.", "quantities": [{"quantity": "segregation energy, in eV: the guest's lowest form at the boundary less its lowest in the bulk, so negative where it's bound", "methods_and_checks": ["r²SCAN relaxations, from a learned potential's search, with the other methods as single points on those structures, scaled to their own lattices. They're at 0 K, with one guest in a small periodic cell. A guest is kept to its named sort of site, in the bulk too, though it may prefer another. In our tests on 6 cases in conducting compounds, twice the area moved the lowest segregation energy by 0.03 eV on average (3% of the mean size, and at most 0.05 eV), and the change in the work of separation by 0.02 eV on average (2% of the mean size, and at most 0.03 eV). Harder searches on other potentials found a form over 0.05 eV lower, in the bulk or at the boundary, in 1 of 20 random cases, and on the faces in 1 of 20. The wider cells were of NiAl, RuAl and TiN, the searches were in those, ZrN and TaN, and neither had a silicide or an antisite. Too few measurements could be compared to pass or fail our segregation energies in conducting compounds. Against the only one, a loosely measured free energy in NiAl, r²SCAN bound the guest too strongly, by 438% of the measured size."], "members": [{"member": "(011) twin boundary", "r²SCAN": 0.07, "PBEsol": 0.07, "RPBE": 0.06}, {"member": "(131) twin boundary", "r²SCAN": 0.07, "PBEsol": 0.07, "RPBE": 0.06}, {"member": "(113) twin boundary", "r²SCAN": 0.13, "PBEsol": 0.12, "RPBE": 0.11}], "agreement": {"margin": 0.05, "all methods": {"on_each_member's_sign": {"agree": 3, "disagree": 0}, "on_each_pair's_order": {"agree": 0, "disagree": 0, "too_close_to_tell": 3}}, "PBEsol against r²SCAN": {"on_each_member's_sign": {"agree": 3, "disagree": 0}, "on_each_pair's_order": {"agree": 0, "disagree": 0, "too_close_to_tell": 3}, "mean_difference": -0.00333, "mean_absolute_difference_as_percent_of_the_mean_size": 3.7, "mean_absolute_difference_in_changes_between_members_as_percent_of_their_mean_size": null}, "RPBE against r²SCAN": {"on_each_member's_sign": {"agree": 3, "disagree": 0}, "on_each_pair's_order": {"agree": 0, "disagree": 0, "too_close_to_tell": 3}, "mean_difference": -0.0133, "mean_absolute_difference_as_percent_of_the_mean_size": 14.8, "mean_absolute_difference_in_changes_between_members_as_percent_of_their_mean_size": null}}}, {"quantity": "change in the ideal work of separation, in eV for each guest, when the boundary is parted into two free faces, with the guest in its lowest form on or just under either face", "methods_and_checks": ["r²SCAN relaxations, from a learned potential's search, with the other methods as single points on those structures, scaled to their own lattices. They're at 0 K, with one guest in a small periodic cell. A guest is kept to its named sort of site, in the bulk too, though it may prefer another. In our tests on 6 cases in conducting compounds, twice the area moved the lowest segregation energy by 0.03 eV on average (3% of the mean size, and at most 0.05 eV), and the change in the work of separation by 0.02 eV on average (2% of the mean size, and at most 0.03 eV). Harder searches on other potentials found a form over 0.05 eV lower, in the bulk or at the boundary, in 1 of 20 random cases, and on the faces in 1 of 20. The wider cells were of NiAl, RuAl and TiN, the searches were in those, ZrN and TaN, and neither had a silicide or an antisite. Too few measurements could be compared to pass or fail our changes to cohesion in conducting compounds. r²SCAN had the right sign for 0 of 2 guests that mechanical tests find to strengthen NiAl's boundaries, or for 2 of 2 with the guest left where the cut finds it. No other compound was checked."], "members": [{"member": "(011) twin boundary", "r²SCAN": -0.05, "PBEsol": -0.05, "RPBE": -0.05}, {"member": "(131) twin boundary", "r²SCAN": -0.04, "PBEsol": -0.02, "RPBE": -0.03}, {"member": "(113) twin boundary", "note": "So its faces are metastable, and the value of a guest that disturbs them is unsure by up to about 0.5 eV. ", "r²SCAN": -0.05, "PBEsol": -0.12, "RPBE": -0.08}], "agreement": {"margin": 0.05, "all methods": {"on_each_member's_sign": {"agree": 0, "disagree": 0, "too_close_to_tell": 3}, "on_each_pair's_order": {"agree": 0, "disagree": 0, "too_close_to_tell": 3}}, "PBEsol against r²SCAN": {"on_each_member's_sign": {"agree": 0, "disagree": 0, "too_close_to_tell": 3}, "on_each_pair's_order": {"agree": 0, "disagree": 0, "too_close_to_tell": 3}, "mean_difference": -0.0167, "mean_absolute_difference_as_percent_of_the_mean_size": null, "mean_absolute_difference_in_changes_between_members_as_percent_of_their_mean_size": null}, "RPBE against r²SCAN": {"on_each_member's_sign": {"agree": 0, "disagree": 0, "too_close_to_tell": 3}, "on_each_pair's_order": {"agree": 0, "disagree": 0, "too_close_to_tell": 3}, "mean_difference": -0.00667, "mean_absolute_difference_as_percent_of_the_mean_size": null, "mean_absolute_difference_in_changes_between_members_as_percent_of_their_mean_size": null}}}]}